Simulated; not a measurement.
{"formula": "AgScF4", "space_group": "P2_1/c", "property": "band gap under pressure", "method": {"name": "r²SCAN, from cells of slightly less and more volume with the shape and atoms relaxed, at 0 K", "program": "dft", "known_error": "In our tests of r²SCAN on nine mostly stiff crystals without moments, the gap's dE/d ln V was on average 1.0 eV from the measured one and its dE/dP 7 meV per GPa, though a soft crystal's error per GPa can be many times that."}, "notes": ["The remaining notes are on the crystal's structure and ground state.", "r²SCAN puts Cu's and Ag's filled d levels too high, so such a compound's gap is typically 1 to 2 eV too narrow, and can close."], "caution": "Some of these results are doubtful; see the notes after them.", "structure": {"cell": {"a": 5.922, "b": 5.215, "c": 5.621, "beta": 99.43}, "sites": [["Ag", "2a", 0, 0, 0], ["Sc", "2d", 0.5, 0, 0.5], ["F", "4e", 0.1905, 0.1427, 0.3977], ["F", "4e", 0.3977, 0.6933, 0.2807]], "relaxed_in": "r²SCAN", "starting_structure": "a calculated one from the Alexandria database"}, "values": {"gap_slope_with_pressure_meV_per_GPa": 14.6, "gap_slope_with_log_volume_eV": -0.54, "least_direct_gap_slope_with_log_volume_eV": -0.77, "hydrostatic_bulk_modulus_GPa": 36.8}, "ground_state": {"method": "r²SCAN", "program": "dft", "energy_above_hull_meV_per_atom": 25, "band_gap_eV": 2.74, "magnetic_order": "none"}, "notes_on_the_results": {"notes": ["With 2% less and more volume (steps of 0.02 in ln V), and the shape and atoms relaxed, the pressure changes by +0.83 and −0.64 GPa, which is a bulk modulus of 36.8 GPa. Each 1% of volume changes a by 0.56%, b by 0.06% and c by 0.56%, and the angles too.", "The r²SCAN gap changes by +14 meV when squeezed and by −8 meV when stretched, so dE/d ln V is −0.54 eV and dE/dP is 14.6 meV per GPa. The two sides differ, so that slope is rough.", "The least direct gap changes by +19 meV when squeezed and by −12 meV when stretched, so its dE/d ln V is −0.77 eV and its dE/dP is 20.8 meV per GPa. The two sides differ, so that slope is rough.", "A slope of under 1 eV in the volume is within the method's error, so even its sign is unsure."]}, "run_times": {"this_property": ["r²SCAN relaxation in a fixed cell, 9 runs (12 atoms, 224 k-points): from 8 s (1 step) to 15 s (4 steps) on 16 vCPUs (AMD EPYC), summing to 1.9 min.", "r²SCAN single point with band energies, 3 runs (12 atoms, 54 k-points, bands at 73 k-points): 13 to 14 s each on 4 vCPUs (AMD EPYC), summing to 40 s.", "Together these used 32 vCPU-minutes."]}}